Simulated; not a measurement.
{"formula": "Sr2GeO4", "space_group": "P2_1/c", "property": "point defect", "of": {"defect": "La on Sr's site", "site": ["Sr", "4e", 0.0193, 0.0028, 0.3002]}, "method": {"name": "HSE06 supercell at one k-point, with the atoms relaxed from where r²SCAN left them after a search in PBEsol, and corrected for its size, with r²SCAN's changes of energy in a larger supercell of 252 atoms", "program": "VASP 6.6.1, with our DFT code for the band gap and the permittivities, and pydefect 0.10.1 for the correction", "known_error": "Twenty donors' levels were 0.13 eV from measured ones on average, but the eight deeper than 0.1 eV were 0.3 off and the worst 1.2; those tests had no larger supercell and no relaxation in the hybrid."}, "notes": ["The remaining notes are on the crystal's structure and ground state.", "The gap in r²SCAN is typically 20 to 30% too narrow, by our tests."], "caution": "Some of these results are doubtful; see the notes after them.", "values": {"host_band_gap_eV": 5.53, "stable_charges": null, "transition_levels": [{"charges": "+1/-1", "above_valence_band_eV": null, "below_conduction_band_eV": null}]}, "structure": {"cell": {"a": 5.843, "b": 7.218, "c": 11.095, "beta": 116.92}, "sites": [["Sr", "4e", 0.0193, 0.0028, 0.3002], ["Sr", "4e", 0.2994, 0.6535, 0.571], ["Ge", "4e", 0.347, 0.217, 0.5821], ["O", "4e", 0.1437, 0.1693, 0.1379], ["O", "4e", 0.2653, 0.1709, 0.9253], ["O", "4e", 0.2754, 0.5176, 0.061], ["O", "4e", 0.3268, 0.7472, 0.3081]], "relaxed_in": "r²SCAN", "starting_structure": "a calculated one from the Materials Project"}, "ground_state": {"method": "r²SCAN", "program": "our DFT code", "energy_above_hull_meV_per_atom": 0, "magnetic_order": "none"}, "notes_on_the_results": {"notes": ["Charges from +1 to −1 were calculated, in a supercell of 112 atoms whose images lie 12.3 Å apart. There, at one mean-value k-point, away from Γ, VASP relaxed 38 defect structures with PBEsol, and then, with r²SCAN, the best at each charge that the defect held. A relaxation stops, often at its first step in the second functional, once it is predicted to gain under 4 meV more in the first or 8 meV in the second, and that gain is counted. One that runs out of steps may have up to 50 meV left. The size correction (after Kumagai and Oba) uses a static permittivity of 11.3 to 13.6 by axis. Each of two sites of Sr had its own search through the charges. The numbers here are for the site Sr1, on which the defect costs least in r²SCAN, to within 0.05 eV, at a charge of 0.", "VASP then relaxed the perfect cell and four of the defect's structures in HSE06, on the same lattice. The perfect cell's atoms moved by up to 0.03 Å, which gained 0.08 eV, and the defect's structures were given the same moves beforehand. The valence-band top is the perfect cell's highest level, moved by r²SCAN's step from its k-point to the true top. The gap of 5.53 eV is HSE06's by our DFT code on r²SCAN's structure, plus the 0.01 eV by which relaxing widened it at the cell's k-point.", "With r²SCAN, VASP also relaxed the states that are stable or nearly so in a larger supercell, of 252 atoms whose images lie 15.6 Å apart, and corrected them likewise. That changed their energies by 0.00 eV at +1, +0.01 eV at 0 and −0.02 eV at −1. HSE06 wasn't run in that cell, and its energies at those charges are given the same changes.", "As the Fermi level rises through the gap, the defect's charge seems to go from +1 to −1. (+1/−1) isn't settled: at a charge of 0, the study in r²SCAN, with self-interaction taken out, traps its electron, and the hybrid binds it less than that study does, and by under 0.6 eV if at all, starting from a structure from that study. Whatever that state's energy, the charges +1 and −1 cross 4.69 eV above the valence-band top and 0.84 eV below the conduction-band bottom, so the donor level is at least that deep. The charge of −1 may not be stable at all, since the state at a charge of 0 may lie lower.", "Counting from the valence-band top, the study from r²SCAN's energies, in HSE06's gap of 5.52 eV on r²SCAN's structure, has (+1/0) at 4.51 eV; (0/−1) unsettled at 4.79 eV. That study's energy at a charge of 0 isn't plain r²SCAN's, whose self-interaction tends to spread a carrier. The trapped electron's energy is taken from its orbital, as calculated in the same structure without that carrier. Not all of that study's levels are settled.", "At a charge of +1, it has 8 O at 2.46 to 2.70 Å, where Sr had 8 O at 2.53 to 2.80 Å. At a charge of −1, it has 8 O at 2.30 to 2.77 Å, where Sr had 8 O at 2.53 to 2.80 Å, and one O atom has moved 1.4 Å off its site.", "The defect's own relaxation in HSE06 gained 0.00 eV at +1 and 0.03 eV at −1. With self-interaction taken out, the study in r²SCAN traps an electron 1.01 eV from the conduction-band bottom, at a charge of 0. Methods can differ by half an eV or more on such a carrier, even on one structure.", "Where La has a partly filled d or f shell, its levels are less sure, since its starting structures and spins come from semilocal functionals, and a hybrid too can misplace such a shell. At a charge of −1 the extra electrons spread widely from each of the search's usual starting structures that settled in PBEsol, whose conduction band lies too low. So four distorted starting structures were relaxed again at a k-point where that band lies 0.67 eV higher. The lowest structure that kept those electrons localised was relaxed in r²SCAN at the usual k-point, and kept them there too.", "The levels on the other site are only for information, and are from r²SCAN's energies in the first supercell, counted from HSE06's valence-band top. On Sr2 it costs 0.23 eV more in mid-gap, and has (+1/0) at 4.52 eV; (0/−1) unsettled at 5.38 eV.", "These further numbers aren't settled. A state at a charge of 0 isn't counted, since a carrier is bound less than in r²SCAN with its self-interaction taken out. If it is counted, then by HSE06's own states, at +1, 0 and −1, the metastable (+1/0) lies 0.30 eV below the conduction-band bottom.", "This La has its usual valence at a charge of +1, so at −1 the last electrons may be trapped on the host's atoms beside it. Only the nearest neighbours are listed, so longer bonds may be left out. An element's sites are numbered in the order in which the structure lists them.", "HSE06 often makes so wide a gap too narrow, by a few tenths of an eV or, in the widest, by over 2 eV, so levels may lie further from one edge or both than is given, and one just inside the true gap may be missed.", "Another form of this crystal is 1 meV per atom lower, so this one may be unstable to a distortion that this supercell can't hold."]}, "run_times": {"this_property": ["Our DFT code, r²SCAN single point (28 atoms, 24 k-points): 16 s on 4 vCPUs (AMD EPYC).", "Our DFT code, HSE06 single point with band energies (28 atoms, 18 k-points, bands at 7 k-points): 3.9 min on 16 vCPUs (AMD EPYC).", "Our DFT code, r²SCAN single point with band energies (28 atoms, 48 k-points, bands at 4 k-points): 10 s on 16 vCPUs (AMD EPYC).", "Our DFT code, r²SCAN DFPT Γ-point phonons, permittivity and Born charges with their ground state (28 atoms, 24 k-points, further k-points of its own for the field's response): 3.1 min on 4 vCPUs (Intel Xeon 6975P-C).", "pydefect, finite-size charge corrections, 59 runs: 2 to 7 s each on 4 vCPUs (AMD EPYC), summing to 2.6 min.", "Its runs, timed or not, include those on the perfect crystal, and the semilocal search for the defect's structures."]}}